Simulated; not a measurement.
{"material": "amorphous Si₈₁H₁₉ at 2.291 g/cm³", "nominal_atomic_percent": {"H": 19.0, "Si": 81.0}, "how_its_cells_were_made": "Learned potentials (NEPs) cooled 6 melts of about 116 atoms (starting temperature 1900 to 2000 K) at 4.1 to 280 K/ps, at the stated density. Of several coolings of each, the amorphous one of lowest energy was annealed by the learned potential PET-MAD. The amorphous ones were 5 from NEP89 and 1 from the NEP fitted to PBEsol. VASP, in r²SCAN+rVV10 without spin, then relaxed each glass's atoms at 0 K. Springs hindered gas molecules from forming while it was hot. The density is an input. So fast a quench leaves far more dangling bonds than a real film has, and the composition may really crystallise or unmix.", "cell": "Number 6 of 6. One cell's values scatter about the glass's.", "atoms_in_the_cell": {"H": 22, "Si": 94}, "structure": {"method": "A learned potential's quench, last relaxed in r²SCAN+rVV10 by our DFT code.", "cubic_cell_side_angstrom": 12.45, "positions_angstrom": {"H": [[1.78, 7.05, 10.37], [4.41, 7.18, 0.84], [2.69, 8.47, 11.1], [11.55, 8.43, 9.62], [0.86, 7.24, 12.17], [3.81, 8.91, 2.05], [12.07, 9.7, 11.74], [10.32, 6.21, 11.08], [9.47, 6.17, 0.76], [6.0, 9.43, 0.76], [9.01, 8.93, 6.82], [1.29, 8.34, 8.13], [6.72, 6.36, 0.19], [8.04, 10.16, 9.74], [9.93, 10.64, 11.26], [11.78, 6.74, 9.09], [9.98, 8.3, 11.06], [8.87, 7.57, 8.14], [10.04, 10.19, 9.11], [6.21, 8.94, 2.86], [8.27, 7.18, 12.3], [4.96, 7.53, 10.93]], "Si": [[5.61, 9.9, 11.85], [8.17, 3.9, 11.47], [4.47, 11.75, 9.43], [11.68, 10.15, 0.66], [11.36, 0.39, 9.56], [4.26, 9.36, 5.28], [9.97, 6.31, 2.16], [4.85, 6.15, 10.34], [5.85, 12.16, 11.31], [10.84, 6.5, 6.12], [11.92, 5.71, 8.03], [6.4, 11.95, 2.81], [2.17, 7.43, 7.32], [6.31, 0.23, 6.44], [9.76, 12.1, 11.04], [12.4, 5.82, 4.53], [4.07, 11.78, 2.25], [4.07, 2.02, 4.17], [5.69, 4.25, 7.33], [10.74, 4.02, 8.97], [8.52, 2.73, 2.78], [9.41, 8.37, 3.05], [2.69, 12.43, 4.01], [12.11, 12.38, 1.01], [3.41, 4.49, 1.49], [10.36, 11.87, 3.76], [6.28, 1.86, 3.15], [1.47, 0.61, 12.1], [5.09, 1.77, 12.33], [11.32, 9.55, 8.67], [9.36, 5.42, 10.26], [9.52, 2.97, 0.72], [10.75, 9.69, 4.53], [6.22, 5.11, 12.0], [9.21, 2.64, 7.97], [10.52, 8.78, 6.61], [3.66, 7.42, 4.03], [0.85, 9.3, 2.04], [0.48, 11.21, 9.0], [0.27, 3.64, 5.22], [5.59, 3.76, 1.33], [3.36, 6.75, 1.8], [7.65, 2.34, 9.82], [2.44, 4.22, 11.86], [8.65, 11.72, 2.02], [8.69, 4.92, 3.48], [0.59, 2.85, 12.07], [7.14, 7.85, 3.32], [7.12, 9.06, 10.21], [12.2, 2.51, 9.98], [2.96, 9.97, 1.44], [7.38, 1.84, 5.21], [7.75, 0.03, 10.03], [6.05, 10.89, 4.96], [11.73, 0.14, 5.87], [7.79, 3.73, 6.51], [8.73, 8.5, 11.83], [6.94, 7.32, 5.62], [2.32, 11.49, 10.41], [11.71, 3.58, 1.39], [3.23, 1.09, 1.06], [7.89, 6.99, 9.1], [2.54, 5.77, 10.21], [1.58, 7.35, 5.07], [0.25, 2.48, 3.19], [10.09, 0.42, 7.59], [10.99, 2.35, 6.07], [2.51, 1.43, 7.43], [3.83, 2.78, 10.66], [2.5, 2.72, 2.6], [2.16, 3.58, 6.57], [1.25, 11.99, 6.97], [9.45, 9.72, 1.2], [4.71, 0.99, 7.88], [6.55, 5.56, 2.81], [12.17, 5.73, 2.2], [8.69, 5.7, 5.65], [1.74, 5.28, 8.09], [5.22, 5.84, 4.7], [7.18, 9.74, 6.7], [4.39, 8.15, 7.36], [4.21, 3.9, 5.57], [5.5, 2.82, 9.06], [2.29, 10.65, 5.41], [9.57, 1.49, 4.45], [5.78, 6.39, 8.19], [5.52, 9.78, 8.51], [0.22, 0.2, 3.31], [8.02, 11.77, 7.76], [9.9, 0.7, 0.61], [1.17, 7.19, 1.17], [2.0, 1.72, 9.68], [3.28, 9.72, 11.64], [0.63, 9.36, 4.33]]}}, "density": {"method": "It's an input.", "g_per_cm3": 2.29}, "pressure": {"method": "The static pressure at that density, in r²SCAN+rVV10 by our DFT code.", "known_error": "It was within 1.5 GPa of VASP's in 19 films. It depends on the quench, and isn't a prediction of a deposited film's stress.", "gpa": 3.7}, "thermal_conductivity": {"method": "Calculated by the harmonic theory of Allen and Feldman, in r²SCAN+rVV10 without spin, by our plane-wave PAW DFT code. That relaxed the cell's atoms again at its volume, to 0.003 eV/Å, and found its force constants by perturbation theory, at 500 eV and the k-point (¼, ¼, ¼). They were interpolated to 4×4×4 wavevectors. The long-ranged forces of the Born charges are left out in this cell, where the filled and empty levels at that k-point, which may be a defect's, lie within 0.5 eV, and the levels there are smeared by 0.05 eV. A mode's diffusivity sums its couplings to the others by the heat flux, and we gave that sum's delta function a Gaussian's standard deviation of 1.1 meV, which is four spacings of the lower half of the modes. The modes have Bose–Einstein statistics, and the structure is frozen at every temperature. Anharmonicity, the long free paths of sound waves, any electrons' heat and a film's interfaces are left out.", "known_error": "It failed its check, and can read far too low. For 17 films of silicon nitride, silicon and carbon at room temperature, it gave a median 0.7 of the measured value, and 0.4 to 1.0 for eight in ten. It told them apart no better than one constant does. Hydrogenated silicon came out at a third of the measured value, and a bulk diamond-like carbon at under a tenth. Three carbon films read 0.8 to 1.5 at room temperature, and 0.4 to 0.9 at 100 K.", "at_300_k_w_per_m_k": 0.648, "along_x_y_and_z_at_300_k_w_per_m_k": [0.737, 0.632, 0.576], "by_temperature_w_per_m_k": {"100 K": 0.402, "150 K": 0.515, "200 K": 0.582, "250 K": 0.622, "300 K": 0.648, "400 K": 0.677, "500 K": 0.692, "600 K": 0.7}}, "run_times": ["r²SCAN+rVV10 relaxation, perturbation theory and Allen–Feldman sums in our DFT code (116 atoms): 1,557 s on 16 vCPUs (AMD EPYC)."]}